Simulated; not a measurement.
{"formula": "Mg3TaPt4", "space_group": "P4/mmm", "property": "orbital make-up of the electronic states", "method": {"name": "r²SCAN, with Löwdin's projections of the states", "program": "our DFT code", "known_error": "In our tests on 61 crystals, our DFT code and VASP agreed within 0.05 eV on a centre and 1 point on a share nine times in ten, but another choice of orbitals often changes a share by 10 to 60% of itself, and typically moves a centre by 0.1 eV, or by 0.3 for an early metal's d and 0.7 for a metal's p."}, "notes": ["Our DFT code projects the states on free atoms' orbitals, made orthogonal by Löwdin's method, and our own script averages over energy, so counts and shares are approximate.", "A shell's centre is the mean energy of the middle 80% of its filled states, over all its element's atoms, and its marks are the means around their 10% and 90% points. Its count includes its share of the bonds, so a formally empty shell has one too.", "Energies are from the Fermi level, and states are counted down to −12 eV, or −17 for Ta 5d. A shell may have gaps between its marks, so its centre is a mean and needn't be a level. Weight in a distant band can pull a mark far out, and the centre too.", "Densities of states are of both spins, and are converged to about 5%, except beside narrow peaks and in dips. Those at the Fermi level are averaged over about 0.1 eV, so beside a steep edge they take in its tail.", "The rest of the states lies in shells that aren't named, such as most elements' outer s, or in no orbital, as between the atoms. Most metals' empty p shells aren't projected on, so their neighbours' counts and shares take in part of that weight.", "These states are calculated without spin–orbit coupling, which would split Pt 5d and Ta 5d."], "values": {"filled_shells": {"Ta 5d": {"electrons_per_atom": 4.0, "centre_eV": -2.91, "lower_mark_eV": -6.0, "upper_mark_eV": -0.4}, "Pt 5d": {"electrons_per_atom": 9.2, "centre_eV": -3.6, "lower_mark_eV": -5.4, "upper_mark_eV": -1.8}}, "states_at_the_fermi_level_per_eV_per_atom": 0.35, "mean_states_per_eV_per_atom_in_ranges_from_the_fermi_level": {"−1.5 to 0 eV": 0.46, "−0.3 to 0 eV": 0.36, "0 to 0.3 eV": 0.36, "0 to 1.5 eV": 0.36}, "shares_at_the_fermi_level_percent": {"Ta 5d": 34, "Pt 5d": 29, "the rest": 37}, "states_at_the_fermi_level_per_eV_per_atom_of_its_element": {"Ta 5d": 0.95, "Pt 5d": 0.2}}, "structure": {"cell": {"a": 2.909, "c": 14.823}, "sites": [["Mg", "1a", 0, 0, 0], ["Mg", "2g", 0, 0, 0.2426], ["Ta", "1b", 0, 0, 0.5], ["Pt", "2h", 0.5, 0.5, 0.1219], ["Pt", "2h", 0.5, 0.5, 0.3719]], "relaxed_in": "r²SCAN", "starting_structure": "a calculated one from the Alexandria database"}, "ground_state": {"method": "r²SCAN", "program": "our DFT code", "energy_above_hull_meV_per_atom": 15, "magnetic_order": "none"}, "notes_on_the_results": {"notes": ["Within 1.5 eV of the Fermi level the density of states, per eV and atom and averaged over about 0.1 eV, is highest (0.53) at −0.80 eV. Within 1.5 eV of the Fermi level it is lowest (0.26) at +0.50 eV."]}, "run_times": {"this_property": ["Our DFT code, r²SCAN single point with density of states (8 atoms, 432 k-points, 2,645-point k-mesh for the density of states): 11 s on 16 vCPUs (AMD EPYC)."]}}